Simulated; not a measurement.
{"formula": "La3In5", "space_group": "Cmcm", "property": "surface energy and work function", "of": {"face": "(0 0 1)", "terminations": ["LaIn3, with In at 2.10 Å beneath it as cut", "In, with 2 La at 0.58 Å beneath it as cut"]}, "method": {"name": "r²SCAN on a slab", "program": "dft", "known_error": "In our r²SCAN tests, work functions were 0.2 eV too low on average and up to 0.7 (37 faces of 16 crystals), and five elements' mean surface energies within 21% of measurement; compounds' are untested."}, "notes": ["The surface stress is rough: in our test on one face of a metal, it went from 0.8 to 1.9 N/m with the mesh and the thickness.", "The cut breaks 18.1 La–In (3.29 to 3.64 Å) and 6.8 In–In (3.02 to 3.23 Å) bonds per nm², for the two new faces together.", "The slab's two sides differ, so its energy and stress are their means, and any pair of numbers is in the order of the terminations.", "The slab is bare and stoichiometric. A learned potential (PET-OMat) chose its cut and starting positions, from which r²SCAN relaxed it, with its middle held. A reconstruction may have been missed, and no other thickness was tried."], "structure": {"cell": {"a": 10.422, "b": 8.487, "c": 10.71}, "sites": [["La", "4c", 0, 0.1369, 0.25], ["La", "8e", 0.2968, 0, 0], ["In", "4c", 0, 0.5195, 0.25], ["In", "8f", 0, 0.1919, 0.5538], ["In", "8g", 0.2069, 0.7896, 0.25]], "relaxed_in": "r²SCAN", "starting_structure": "a calculated one from the Open Quantum Materials Database", "slab": {"atoms": 16, "thickness_A": 10.7, "surface_cell": {"a": 6.72, "b": 6.72, "gamma": 101.7}}}, "values": {"mean_surface_energy_J_per_m2": 0.95, "work_function_eV": [3.59, 3.48], "mean_tensile_surface_stress_averaged_over_directions_N_per_m": 1.2, "outer_atoms_move_out_from_slab_middle_A": [{"La": 0.08, "In": {"least": -0.02, "greatest": 0.21}}, {"In": -0.12}]}, "ground_state": {"method": "r²SCAN", "program": "dft", "energy_above_hull_meV_per_atom": 0, "magnetic_order": "none"}, "notes_on_the_results": {"notes": ["Another cut of this face gives 1.03 J/m², as the mean of its two sides."]}, "run_times": {"this_property": ["The learned potential PET-OMat, first guess at the structure, which DFT may not use (16 atoms): 7 s on 4 vCPUs (Intel Xeon).", "The learned potential PET-OMat, screening and relaxations of candidate slabs, 3 runs (at most 112 atoms): from 37 s (1 face) to 5.0 min (14 faces) on 16 vCPUs (AMD EPYC), summing to 6.7 min.", "r²SCAN relaxation in a fixed cell, 6 runs (cell with vacuum): from 30 s (16 atoms, 36 k-points, 5 steps) to 2.4 min (32 atoms, 20 k-points, 6 steps) on 16 vCPUs (AMD EPYC), summing to 7.8 min.", "r²SCAN single point, 10 runs: from 27 s (16 atoms, 567 k-points) to 92 s (32 atoms, 42 k-points, cell with vacuum) on 16 vCPUs (AMD EPYC), summing to 10 min.", "Together these used 6.6 vCPU-hours.", "These runs were for 6 cuts of its faces together."]}}